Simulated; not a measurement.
{"series": "Capture at the levels of F_C–P_C in 4H-SiC", "what_changes": "the charge", "about": "These values are gathered from the members' own records, and the series may have further members that aren't given here. A pair of members is compared in the methods that have both. The methods disagree on it if two put it in opposite orders, each by more than any stated margin, and it's otherwise too close to tell if one is within that margin. Signs are counted likewise. A percentage is null where the mean size is within the margin. Agreement between methods doesn't show that they're right.", "quantities": [{"quantity": "the level above the valence band, in eV", "methods_and_checks": ["DFT, in supercells of 120 to 224 sites, with the screened hybrid HSE06, r²SCAN with 1/ε∞ of exact exchange (DD-r²SCAN), the middle-range hybrid HISS and plain r²SCAN. Each has its own band edges and its own curves, along the line between the two charges' minima. A small v is a vacancy. HSE06's levels passed their lab check, missing 55 measured ones, mostly in Si, Ge and GaN, by 0.13 eV on average (10% of the gap), while HISS's and r²SCAN's failed it. HSE06's differences within a host missed by 0.14 eV, nearly their own mean size, its only three in oxides were about 0.4 eV too shallow, and no gate oxide or silicon nitride was checked."], "members": [{"member": "(+2/+1)", "note": "It lies on the quasi-cubic site of C and the quasi-cubic site of C. Its own record has further notes.", "HSE06": 2.38, "DD-r²SCAN": 2.49, "HISS": 2.76, "r²SCAN": 1.94}, {"member": "(+1/0)", "note": "It lies on the quasi-cubic site of C and the quasi-cubic site of C.", "HSE06": 2.55, "DD-r²SCAN": 2.75, "HISS": 2.97, "r²SCAN": 2.18}], "agreement": {"margin": 0.03, "all methods": {"on_each_member's_sign": {"disagree": 0}, "on_each_pair's_order": {"disagree": 0}}, "DD-r²SCAN against HSE06": {"on_each_member's_sign": {"disagree": 0}, "on_each_pair's_order": {"disagree": 0}, "mean_difference": 0.155, "mean_absolute_difference_as_percent_of_the_mean_size": 6.3, "mean_absolute_difference_in_changes_between_members_as_percent_of_their_mean_size": 52.9}, "HISS against HSE06": {"on_each_member's_sign": {"disagree": 0}, "on_each_pair's_order": {"disagree": 0}, "mean_difference": 0.4, "mean_absolute_difference_as_percent_of_the_mean_size": 16.2, "mean_absolute_difference_in_changes_between_members_as_percent_of_their_mean_size": 23.5}, "r²SCAN against HSE06": {"on_each_member's_sign": {"disagree": 0}, "on_each_pair's_order": {"disagree": 0}, "mean_difference": -0.405, "mean_absolute_difference_as_percent_of_the_mean_size": 16.4, "mean_absolute_difference_in_changes_between_members_as_percent_of_their_mean_size": 41.2}}}, {"quantity": "the mean of the two charges' relaxation energies, in eV", "methods_and_checks": ["DFT, in supercells of 120 to 224 sites, with the screened hybrid HSE06, r²SCAN with 1/ε∞ of exact exchange (DD-r²SCAN), the middle-range hybrid HISS and plain r²SCAN. Each has its own band edges and its own curves, along the line between the two charges' minima. A small v is a vacancy. These missed their lab check: 20 in HSE06, mostly in GaN, were too large by 0.17 eV on average (53% of their mean), as an offset and not a factor, though changes within a host were good to 28%."], "members": [{"member": "(+2/+1)", "note": "It lies on the quasi-cubic site of C and the quasi-cubic site of C. Its own record has further notes. HSE06's, DD-r²SCAN's, HISS's and r²SCAN's rest on an extended curve.", "HSE06": 0.74, "DD-r²SCAN": 0.84, "HISS": 0.9, "r²SCAN": 0.72}, {"member": "(+1/0)", "note": "It lies on the quasi-cubic site of C and the quasi-cubic site of C.", "HSE06": 0.53, "DD-r²SCAN": 0.58, "HISS": 0.65, "r²SCAN": 0.49}], "agreement": {"margin": 0.03, "all methods": {"on_each_member's_sign": {"disagree": 0}, "on_each_pair's_order": {"disagree": 0}}, "DD-r²SCAN against HSE06": {"on_each_member's_sign": {"disagree": 0}, "on_each_pair's_order": {"disagree": 0}, "mean_difference": 0.075, "mean_absolute_difference_as_percent_of_the_mean_size": 11.8, "mean_absolute_difference_in_changes_between_members_as_percent_of_their_mean_size": 23.8}, "HISS against HSE06": {"on_each_member's_sign": {"disagree": 0}, "on_each_pair's_order": {"disagree": 0}, "mean_difference": 0.14, "mean_absolute_difference_as_percent_of_the_mean_size": 22.0, "mean_absolute_difference_in_changes_between_members_as_percent_of_their_mean_size": 19.0}, "r²SCAN against HSE06": {"on_each_member's_sign": {"disagree": 0}, "on_each_pair's_order": {"disagree": 0}, "mean_difference": -0.03, "mean_absolute_difference_as_percent_of_the_mean_size": 4.7, "mean_absolute_difference_in_changes_between_members_as_percent_of_their_mean_size": 9.5}}}, {"quantity": "the classical barrier to capturing an electron, in eV, where the level is in the gap and the curves give one under 2.5", "methods_and_checks": ["DFT, in supercells of 120 to 224 sites, with the screened hybrid HSE06, r²SCAN with 1/ε∞ of exact exchange (DD-r²SCAN), the middle-range hybrid HISS and plain r²SCAN. Each has its own band edges and its own curves, along the line between the two charges' minima. A small v is a vacancy. These missed their lab check: half of 16 in HSE06 were 0.12 to 2.3 eV where the measured activation energy is under 0.09, so a high one doesn't show that the real capture is slow."], "members": [{"member": "(+2/+1)", "note": "It lies on the quasi-cubic site of C and the quasi-cubic site of C. Its own record has further notes. HSE06's, HISS's and r²SCAN's rest on an extended curve.", "HSE06": 0.01, "HISS": 0.0, "r²SCAN": 0.0}, {"member": "(+1/0)", "note": "It lies on the quasi-cubic site of C and the quasi-cubic site of C. HSE06's, DD-r²SCAN's, HISS's and r²SCAN's rest on an extended curve.", "HSE06": 0.02, "DD-r²SCAN": 0.07, "HISS": 0.03, "r²SCAN": 0.0}], "agreement": {"margin": 0.03, "all methods": {"on_each_member's_sign": {"agree": 0, "disagree": 0}, "on_each_pair's_order": {"agree": 0, "disagree": 0}}, "HISS against HSE06": {"on_each_member's_sign": {"agree": 0, "disagree": 0}, "on_each_pair's_order": {"agree": 0, "disagree": 0}, "mean_difference": 0.0, "mean_absolute_difference_as_percent_of_the_mean_size": null, "mean_absolute_difference_in_changes_between_members_as_percent_of_their_mean_size": null}, "r²SCAN against HSE06": {"on_each_member's_sign": {"agree": 0, "disagree": 0}, "on_each_pair's_order": {"agree": 0, "disagree": 0}, "mean_difference": -0.015, "mean_absolute_difference_as_percent_of_the_mean_size": null, "mean_absolute_difference_in_changes_between_members_as_percent_of_their_mean_size": null}}}, {"quantity": "the classical barrier to capturing a hole, in eV, where the level is in the gap and the curves give one under 2.5", "methods_and_checks": ["DFT, in supercells of 120 to 224 sites, with the screened hybrid HSE06, r²SCAN with 1/ε∞ of exact exchange (DD-r²SCAN), the middle-range hybrid HISS and plain r²SCAN. Each has its own band edges and its own curves, along the line between the two charges' minima. A small v is a vacancy. These missed their lab check: half of 16 in HSE06 were 0.12 to 2.3 eV where the measured activation energy is under 0.09, so a high one doesn't show that the real capture is slow."], "members": [{"member": "(+2/+1)", "note": "It lies on the quasi-cubic site of C and the quasi-cubic site of C. Its own record has further notes."}, {"member": "(+1/0)", "note": "It lies on the quasi-cubic site of C and the quasi-cubic site of C. HSE06's is over 2.5. r²SCAN's rests on an extended curve."}]}]}